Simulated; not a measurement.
{"formula": "Sr8As3P2", "space_group": "Cmmm", "property": "a calculation that gave no result", "of": {"calculation": "magnetocrystalline anisotropy", "settings": {"functional": "r2SCAN", "self-consistent": false}}, "method": {"name": "magnetocrystalline anisotropy, for the crystal as relaxed in r²SCAN+rVV10", "program": "dft"}, "caution": "The crystal's structure or ground state is in some doubt; see the notes after the results.", "structure": {"cell": {"a": 10.615, "b": 14.925, "c": 5.234}, "sites": [["Sr", "4i", 0, 0.1301, 0], ["Sr", "4i", 0, 0.3843, 0], ["Sr", "8q", 0.2367, 0.3768, 0.5], ["As", "2c", 0.5, 0, 0.5], ["As", "4g", 0.2244, 0, 0], ["P", "4j", 0, 0.2366, 0.5]], "relaxed_in": "r²SCAN+rVV10", "starting_structure": "a calculated one from the Alexandria database"}, "ground_state": {"method": "r²SCAN+rVV10", "program": "dft", "energy_above_hull_meV_per_atom": 102, "magnetic_order": "ferromagnetic", "kind_of_order_is_decided_in_this_method": false}, "notes_on_the_results": {"notes": ["The anisotropy is not settled, since the spins' response to spin–orbit coupling could not be solved.", "The remaining notes are on the crystal's structure and ground state.", "The magnetic order is undecided, since no order with opposed spins was tried. DFT often gives a metal weak moments that the real one lacks, so this one's may not be real."]}, "run_times": {"this_calculation": ["r²SCAN single point with force-theorem magnetic anisotropy, stopped by an error (13 atoms, 96 k-points, spin-polarised): 2.3 min on 16 vCPUs (Intel Xeon)."]}}